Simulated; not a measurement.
{"formula": "RhIn3", "space_group": "Pnma", "property": "Bader charges", "method": {"name": "r²SCAN, with Bader's analysis of the density", "program": "our DFT code", "known_error": "In our tests on over 100 crystals, our DFT code's and VASP's mean charges of an element differed by 0.01 e in the median, and by about 0.3 e at most, in perchlorates, where our DFT code's match a calculation with all the electrons."}, "notes": ["A Bader charge is not an oxidation state: in a salt it's usually smaller, and in an alloy it also counts how the atoms share the space.", "Our own script averages the atoms' charges, and gives any maximum of the density on a bond between two like atoms of a non-metal or metalloid to those atoms.", "Electrons between the atoms, as in an electride, count as an atom's unless the density has a maximum there."], "values": {"mean_charges_e": {"Rh": -0.97, "In": 0.32}, "mean_basin_volumes_Å3": {"Rh": 20.5, "In": 20.8}}, "structure": {"cell": {"a": 7.398, "b": 8.369, "c": 5.347}, "sites": [["Rh", "4c", 0.1304, 0.25, 0.0683], ["In", "4c", 0.4947, 0.25, 0.9139], ["In", "8d", 0.1701, 0.552, 0.8658]], "relaxed_in": "r²SCAN", "starting_structure": "a calculated one from the Alexandria database"}, "ground_state": {"method": "r²SCAN", "program": "our DFT code", "energy_above_hull_meV_per_atom": 25, "magnetic_order": "none"}, "notes_on_the_results": {"notes": ["The remaining notes are on the crystal's structure and ground state.", "The crystal lies 25 meV per atom above another structure of this formula, one from the Materials Project in space group P4_2/mnm."]}, "run_times": {"this_property": ["Our DFT code, r²SCAN single point with Bader charges (16 atoms, 280 k-points): 23 s on 16 vCPUs (Intel Xeon)."]}}